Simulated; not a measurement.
{"formula": "Mg3Cu8Ge", "space_group": "R3m", "property": "orbital make-up of the electronic states", "method": {"name": "r²SCAN, with Löwdin's projections of the states", "program": "our DFT code", "known_error": "In our tests on 61 crystals, our DFT code and VASP agreed within 0.05 eV on a centre and 1 point on a share nine times in ten, but another choice of orbitals often changes a share by 10 to 60% of itself, and typically moves a centre by 0.1 eV, or by 0.3 for an early metal's d and 0.7 for a metal's p."}, "notes": ["Our DFT code projects the states on free atoms' orbitals, made orthogonal by Löwdin's method, and our own script averages over energy, so counts and shares are approximate.", "A shell's centre is the mean energy of the middle 80% of its filled states, over all its element's atoms, and its marks are the means around their 10% and 90% points. Its count includes its share of the bonds, so a formally empty shell has one too.", "Energies are from the Fermi level, and states are counted down to −12 eV, or −17 for Ge 4s and Ge 4p. A shell may have gaps between its marks, so its centre is a mean and needn't be a level. Weight in a distant band can pull a mark far out, and the centre too.", "Densities of states are of both spins, and are converged to about 5%, except beside narrow peaks and in dips. Those at the Fermi level are averaged over about 0.1 eV, so beside a steep edge they take in its tail."], "caution": "Some of these results are doubtful; see the notes after them.", "structure": {"cell": {"a": 4.878, "c": 24.053}, "sites": [["Mg", "3a", 0, 0, 0], ["Mg", "3a", 0, 0, 0.1262], ["Mg", "3a", 0, 0, 0.5044], ["Cu", "3a", 0, 0, 0.3144], ["Cu", "3a", 0, 0, 0.8144], ["Cu", "9b", 0.1666, 0.8334, 0.3977], ["Cu", "9b", 0.1668, 0.8332, 0.8974], ["Ge", "3a", 0, 0, 0.628]], "relaxed_in": "r²SCAN", "starting_structure": "a calculated one from the Alexandria database"}, "values": {"filled_shells": {"Cu 3d": {"electrons_per_atom": 9.8, "centre_eV": -3.11, "lower_mark_eV": -4.4, "upper_mark_eV": -2.0}, "Ge 4s": {"electrons_per_atom": 1.8, "centre_eV": -8.19, "lower_mark_eV": -10.3, "upper_mark_eV": -1.9}, "Ge 4p": {"electrons_per_atom": 3.6, "centre_eV": -3.37, "lower_mark_eV": -6.5, "upper_mark_eV": -0.4}}, "states_at_the_fermi_level_per_eV_per_atom": 0.36, "mean_states_per_eV_per_atom_in_ranges_from_the_fermi_level": {"−1.5 to 0 eV": 0.4, "−0.3 to 0 eV": 0.35, "0 to 0.3 eV": 0.35, "0 to 1.5 eV": 0.24}, "shares_at_the_fermi_level_percent": {"Cu 3d": 20, "Ge 4p": 16, "Ge 4s": 1, "the rest": 63}, "states_at_the_fermi_level_per_eV_per_atom_of_its_element": {"Cu 3d": 0.11, "Ge 4s": 0.038, "Ge 4p": 0.71}}, "ground_state": {"method": "r²SCAN", "program": "our DFT code", "energy_above_hull_meV_per_atom": 63, "magnetic_order": "none"}, "notes_on_the_results": {"notes": ["Within 1.5 eV of the Fermi level the density of states, per eV and atom and averaged over about 0.1 eV, is highest (0.58) at the lower end of that range. Within 1.5 eV of the Fermi level it is lowest (0.16) at +1.05 eV.", "The rest of the states lies in shells that aren't named, such as most elements' outer s, or in no orbital, as between the atoms. At the Fermi level it is so large that the named shells are a poor description. Most metals' empty p shells aren't projected on, so their neighbours' counts and shares take in part of that weight."]}, "run_times": {"this_property": ["Our DFT code, r²SCAN single point with density of states (12 atoms, 9×9×9 k-mesh, 16×16×16 k-mesh for the density of states): 77 s on 16 vCPUs (AMD EPYC)."]}}